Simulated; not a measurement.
{"formula": "Sr2NdTaO6", "space_group": "P2_1/c", "property": "point defect", "of": {"defect": "W on Ta's site"}, "method": {"name": "r²SCAN supercell at one k-point, searched from several starting structures in PBEsol, relaxed in VASP, given its energies by single points in our DFT code, corrected for its size, and set against HSE06's band edges", "program": "VASP 6.6.1 for the supercells' structures, with our DFT code for their energies, our DFT code for the band edges and the permittivity, and pydefect 0.10.1 for the correction", "known_error": "Twenty donors' levels were 0.15 eV from measured ones on average, but the seven deeper than 0.1 eV were 0.4 off and the worst 1.4; formation energies were 0.5 eV off for Schottky and Frenkel pairs, nearly all in halides, and a like calculation of neutral oxygen vacancies was 0.8 eV off. All those tests but the oxygen vacancies' had VASP's energies for the supercells, and not our DFT code's. The cells weren't relaxed again in our DFT code, which would usually change the energies only slightly. A capture's relaxation and emission peak are more sensitive to that."}, "notes": ["Charges from +1 to −3 were calculated, in a supercell of 80 atoms whose images lie 11.7 Å apart. There, at one mean-value k-point, away from Γ, VASP relaxed 21 defect structures with PBEsol, and then, with r²SCAN, the best at each charge that the defect held. A relaxation stops, often at its first step in the second functional, once it is predicted to gain under 4 meV more in the first or 8 meV in the second, and that gain is counted. One that runs out of steps may have up to 50 meV left. The size correction (after Kumagai and Oba) uses a static permittivity of 27 to 36 by axis.", "Spin–orbit coupling is left out, though it is strong in the 5d shell of W, so any level or spin that involves that shell is less sure.", "The remaining notes are on the crystal's structure and ground state.", "Nd is calculated as trivalent, with its 4f electrons held in the core, so their moment and levels are left out. Its PAW file is pslibrary's, regenerated with an added f projector that was set by agreement with VASP.", "The gap in r²SCAN is usually too narrow, but the 4f levels that are left out, above all Pr's and Tb's, can really lie inside a wide gap, and make the real one narrower still.", "The ground state's values with spin–orbit coupling are our DFT code's without it, plus the changes that VASP finds in r²SCAN, since our DFT code can't add it with our PAW files that hold 4f electrons in the core."], "caution": "Some of these results are doubtful; see the notes after them.", "values": {"host_band_gap_eV": 5.27, "stable_charges": [1, 0, -1, -2], "further_charges_may_be_stable": true, "transition_levels": [{"charges": "+1/0", "above_valence_band_eV": 4.14, "below_conduction_band_eV": 1.13}, {"charges": "0/-1", "above_valence_band_eV": 4.59, "below_conduction_band_eV": 0.68}, {"charges": "-1/-2", "above_valence_band_eV": 5.06, "below_conduction_band_eV": 0.21}], "formation_energy_with_fermi_level_at_valence_band_top_eV": {"+1": -3.18, "0": 0.96, "-1": 5.55, "-2": 10.6, "-3": 16.79}, "formation_energy_with_fermi_level_in_mid_gap_eV": -0.55, "growth_for_these_energies": {"favours_the_defect": "most", "chemical_potentials_from_elements_at_0_K_eV": {"W": 0.0, "Ta": -2.77}, "in_equilibrium_with": ["elemental W", "solid Nd₂O₃ from the Materials Project", "solid Sr₃WO₆ from the Materials Project", "solid SrNd₂WO₇ (structure by analogy)"]}, "unpaired_electrons": {"+1": 0, "0": 1, "-1": 2, "-2": 3}, "capture_of_a_carrier": {"charge_before": 0, "captures": "hole", "zero_phonon_line_eV": 4.14, "relaxation_energy_eV": null, "mean_phonon_energy_meV": null, "huang_rhys_factor": null, "classical_barrier_to_nonradiative_capture_eV": null, "emission_peak_if_radiative_eV": null, "emission_width_at_300_K_eV": null}}, "structure": {"cell": {"a": 5.871, "b": 6.015, "c": 10.203, "beta": 124.82}, "sites": [["Sr", "4e", 0.2604, 0.0443, 0.7487], ["Nd", "2a", 0, 0, 0], ["Ta", "2d", 0.5, 0, 0.5], ["O", "4e", 0.1772, 0.0352, 0.2722], ["O", "4e", 0.2735, 0.6863, 0.0469], ["O", "4e", 0.3732, 0.2729, 0.555]], "relaxed_in": "r²SCAN", "starting_structure": "a measured one from the Crystallography Open Database"}, "ground_state": {"method": "r²SCAN", "program": "our DFT code", "energy_above_hull_meV_per_atom": 0, "magnetic_order_without_4f_moments": "none"}, "notes_on_the_results": {"notes": ["Aligned by the mean electrostatic potential, HSE06's valence-band top lies 0.75 eV below r²SCAN's, and its conduction-band bottom 0.28 eV above r²SCAN's, whose gap is 4.25 eV with the supercell's settings. These values leave out spin–orbit coupling, which narrows the ground state's gap by 0.06 eV. The 4f electrons of Nd are held in the core, so any band edge, level or trapping that they would bring is left out. Unless it is said below, a deep level stays put while those edges move, so its depth changes by that edge's shift.", "The formation energies and levels are from single points in our DFT code with r²SCAN, at the same k-point, on the structures that VASP relaxed: the perfect cell's and the defect's at charges of +1, 0, −1, −2 and −3. The elements' energies are our DFT code's too, as the chemical potentials are. The structures, the spins, the orbitals that decide which states count and the relaxation that follows a capture are VASP's. So are r²SCAN's own gap and band edges above, and the energy by which the perfect crystal traps a carrier, which therefore compares only roughly with the energies here. Our DFT code holds the 4f electrons of Nd in the core too, with an f projector that was set by agreement with VASP.", "At a charge of +1, it has 6 O at 1.94 Å, where Ta had 6 O at 2.00 Å. At a charge of 0, with one unpaired electron and 84% of the atoms' spin on one W, it has 6 O at 1.96 to 2.00 Å, where Ta had 6 O at 2.00 Å. At a charge of −1, with two unpaired electrons and 84% of the atoms' spin on one W, it has 6 O at 2.03 to 2.06 Å, where Ta had 6 O at 2.00 Å. At a charge of −2, with three unpaired electrons and 82% of the atoms' spin on one W, it has 6 O at 2.08 Å, where Ta had 6 O at 2.00 Å.", "At a charge of 0 the defect can capture a hole from the valence-band top, which frees 4.14 eV. The energy that the atoms then give to phonons is too sensitive to the small forces that were left on the initial structure, so it isn't given, and nor is what follows from it. Any error in HSE06's gap passes into these energies. Transitions within W's own d or f shells weren't calculated. The hole is taken from its band's edge, though by this method it first traps itself in this crystal, by 0.74 eV, which would lower the zero-phonon line by as much.", "Where W has a partly filled d or f shell, its levels are less sure, since r²SCAN misplaces such a shell. At a charge of −3 a state with two unpaired electrons lay lowest in PBEsol, but had some of its charge in a band. So the one that was kept, with no unpaired electrons, may be an excited state, and that charge more stable than it seems. That near the conduction-band bottom, and at so high a charge, (−1/−2) may not lie in the gap at all, given the error of the correction for the cell's size.", "O₂ is taken as no richer than at 1000 K and 1 bar, and all else is at 0 K. With the Fermi level less than 3.18 eV above the valence-band top its energy is below zero, so it would form until it had pushed the Fermi level back.", "At a charge of −3, where it isn't stable, the last carriers may be the band's own, which only so small a cell holds near the defect. The level (−1/−2) lies inside r²SCAN's own conduction band, and would leave the gap if it moved with that edge to HSE06's. Each charge's spin was chosen at a k-point that splits degenerate levels, and in PBEsol unless another came close there, so a higher one may be the true one. Only the nearest neighbours are listed, so longer bonds may be left out. In such a compound of Ta, HSE06's gap may be too wide as well as too narrow, and the levels' depths err with it. The edges' error also passes into the formation energies of charged states, and of those with a shallow or localised carrier."]}, "run_times": {"this_property": ["Our DFT code, r²SCAN single point (20 atoms, 36 k-points): 9 s on 4 vCPUs (Intel Xeon 6975P-C).", "Our DFT code, HSE06 single point with band energies (20 atoms, 24 k-points, bands at 4 k-points): 97 s on 16 vCPUs (AMD EPYC).", "Our DFT code, r²SCAN single point with band energies (20 atoms, 64 k-points, bands at 4 k-points): 29 s on 4 vCPUs (AMD EPYC).", "Our DFT code, r²SCAN DFPT Γ-point phonons, permittivity and Born charges with their ground state (20 atoms, 36 k-points, 144-point k-mesh for the field's response in a reduced basis): 9.6 min on 16 vCPUs (AMD EPYC).", "pydefect, finite-size charge corrections, 26 runs: 2 to 3 s each on 4 vCPUs (AMD EPYC), summing to 56 s.", "Our DFT code, r²SCAN single point, 6 runs (80 atoms, 1 k-point): from 11 s (charged cell) to 1.7 min (spin-polarised, charged cell) on 16 vCPUs (Intel Xeon), summing to 5.6 min.", "Its runs, timed or not, include those on the perfect crystal, and any on an element, but not those behind its hull of competing phases."]}}